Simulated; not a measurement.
{"material": "amorphous B₅₀N₅₀ at 2.188 g/cm³", "family": "covalent amorphous films", "design": {"base": "B", "second": "N", "second_percent": 50, "third": null, "third_percent": 0, "fourth": null, "fourth_percent": 0, "packing": 60}, "nominal_atomic_percent": {"B": 50.0, "N": 50.0}, "method": "One cell of this glass, which learned potentials quenched from the melt and DFT then relaxed. One cell's values scatter about the glass's. Springs hindered gas molecules from forming while it was hot, and where there is Si they also hinder any O from bonding to C or H. The density is an input. So fast a quench leaves far more dangling bonds than a real film has, and the composition may really crystallise or unmix. VASP then calculated the cells in r²SCAN+rVV10 at one k-point, without spin. A cell counts as relaxed if no force is over 0.15 eV/Å. A learned potential proposes how the ions follow a strain or a field, and directions in which it slides are pinned. That can leave one cell's modulus a fifth too high. The moduli are Voigt's averages, an upper bound. Neighbours are counted within 0.4 Å of the sum of their covalent radii but not across four-membered rings, and their means are over the atoms other than hydrogen. The mean bond length averages each kind of bond's median, and leaves out bonds to hydrogen. The formation energy is from the elements' crystals and molecules, whose runs had their own cutoff and k-meshes, with no correction. The electrons' responses are plain r²SCAN's. The spectrum is of independent electrons on a finer mesh, with the empty bands raised by HSE06's shift. The index is at 633 nm, from ε∞ in a finite field, with that spectrum's dispersion. A defect's absorption can pull a cell's index below √ε∞.", "check_against_measurements": {"summary": "Against measurements on deposited films, at their measured densities, this method's mean error, and its root-mean-square error in a change, were: Young's modulus 15% high and 31% (9 cases, and 4 with no value); index 31% high and 76% (10 cases, and 7 with no value); dielectric constant κ 4% low and 23% (13 cases, and 1 with no value). Over amorphous materials of all sorts, they were 1% high and 2% for 50 bond lengths, and 1% high and 13% for 53 coordination numbers. The index did no better than predicting no change. No formation energy or thermal conductivity was compared.", "properties": {"Young's modulus": {"bar": "missed, with an error in a change of 31%, against a bar of 22% and 143% for predicting no change", "least_change_taken_as_resolved": "37%"}, "dielectric constant κ": {"bar": "missed, with an error in a change of 23%, against a bar of 15% and 40% for predicting no change", "least_change_taken_as_resolved": "27%"}, "mean bond length": {"bar": "missed, with an error in a change of 2.7% among films, against a bar of 2% and 22% for predicting no change", "least_change_taken_as_resolved": "4%"}, "mean coordination number": {"bar": "missed, with an error in a change of 13% (15% among films), against a bar of 10% and 69% for predicting no change", "least_change_taken_as_resolved": "17%"}}, "failed": {"refractive index": "an error in a change of 76%, against a bar of 3.5% and 18% for predicting no change"}}, "atoms_in_the_cell": {"B": 50, "N": 50}, "density_g_per_cm3": 2.188, "youngs_modulus_gpa": 184.262, "mean_coordination": 2.98, "mean_bond_length_angstrom": 1.456, "formation_energy_ev_per_atom": -0.985, "pressure_gpa": -0.5, "bulk_modulus_gpa": 113.11, "shear_modulus_gpa": 74.995, "failures": [], "structure_from_the_learned_potential": {"cubic_cell_side_angstrom": 9.802, "positions_angstrom": {"B": [[1.257, 9.321, 4.072], [2.638, 0.972, 5.662], [1.108, 7.73, 5.689], [9.321, 4.952, 6.414], [5.247, 3.002, 9.004], [3.422, 4.01, 0.615], [4.85, 2.426, 1.673], [5.212, 0.583, 0.214], [7.333, 6.461, 0.843], [7.579, 3.918, 7.722], [2.685, 6.228, 4.28], [9.717, 1.859, 0.983], [5.483, 3.507, 6.536], [5.057, 2.377, 4.116], [5.747, 8.338, 0.959], [7.363, 5.138, 2.867], [5.097, 7.07, 6.047], [8.698, 8.714, 4.391], [0.991, 7.313, 8.008], [2.56, 7.598, 1.999], [1.761, 5.303, 1.964], [7.493, 4.245, 0.556], [7.361, 3.791, 5.008], [6.93, 7.65, 3.003], [4.413, 4.716, 5.052], [8.898, 5.586, 8.774], [6.171, 7.324, 8.572], [1.69, 3.44, 6.036], [8.808, 7.221, 7.126], [7.908, 6.364, 4.876], [3.405, 4.2, 7.933], [7.294, 1.259, 4.198], [8.97, 1.252, 8.639], [6.301, 0.841, 7.866], [3.809, 0.83, 7.997], [9.702, 9.248, 7.321], [5.823, 0.325, 2.669], [3.379, 8.46, 4.515], [1.552, 0.161, 1.687], [3.421, 3.956, 3.011], [9.406, 0.865, 3.127], [4.785, 9.549, 6.2], [3.334, 9.306, 0.226], [8.089, 2.884, 2.76], [2.291, 5.882, 6.86], [0.584, 4.751, 4.206], [7.663, 2.319, 9.253], [1.409, 0.68, 9.104], [6.975, 8.684, 6.951], [2.44, 5.991, 9.48]], "N": [[3.782, 0.721, 6.587], [5.14, 1.31, 8.704], [0.266, 0.546, 8.163], [0.393, 4.28, 5.504], [8.689, 6.255, 6.084], [9.1, 1.99, 2.279], [0.83, 0.194, 2.9], [4.373, 2.842, 2.948], [6.116, 9.801, 6.749], [2.104, 6.474, 1.11], [9.023, 2.319, 9.645], [7.539, 1.134, 8.47], [0.824, 5.278, 3.047], [6.938, 3.622, 6.499], [7.478, 5.094, 4.304], [6.471, 7.367, 0.118], [4.688, 3.575, 7.776], [4.938, 5.753, 5.83], [8.121, 5.472, 0.165], [6.143, 7.441, 7.257], [8.398, 0.312, 4.025], [3.367, 4.914, 4.085], [6.162, 8.707, 2.32], [5.533, 1.148, 1.494], [0.316, 8.404, 4.644], [8.381, 8.638, 7.037], [4.766, 9.007, 0.149], [2.923, 7.432, 3.436], [4.52, 8.316, 5.462], [2.214, 6.634, 8.194], [2.461, 4.449, 6.862], [8.882, 4.528, 7.785], [7.665, 7.669, 4.27], [6.856, 3.495, 9.138], [7.133, 6.415, 2.247], [9.48, 6.856, 8.404], [2.809, 0.326, 8.938], [7.69, 2.689, 4.173], [2.567, 8.968, 1.38], [3.042, 4.721, 9.264], [7.459, 3.955, 1.988], [0.957, 8.338, 6.978], [2.665, 4.18, 1.818], [1.072, 1.064, 0.666], [4.564, 3.176, 0.505], [4.942, 3.318, 5.206], [2.55, 9.615, 4.678], [2.027, 6.6, 5.586], [1.886, 2.133, 5.711], [5.867, 1.067, 3.96]]}}, "structure_relaxed_by_dft": {"cubic_cell_side_angstrom": 9.802, "positions_angstrom": {"B": [[1.27, 9.328, 4.053], [2.646, 0.95, 5.646], [1.119, 7.739, 5.697], [9.31, 4.964, 6.436], [5.247, 3.015, 9.01], [3.369, 3.941, 0.623], [4.872, 2.44, 1.677], [5.237, 0.628, 0.214], [7.324, 6.478, 0.866], [7.577, 3.909, 7.732], [2.651, 6.208, 4.257], [9.716, 1.86, 0.977], [5.475, 3.504, 6.541], [5.066, 2.388, 4.119], [5.752, 8.368, 0.977], [7.359, 5.142, 2.89], [5.094, 7.087, 6.017], [8.715, 8.72, 4.416], [0.985, 7.311, 8.051], [2.539, 7.57, 1.981], [1.747, 5.255, 1.978], [7.489, 4.249, 0.572], [7.354, 3.782, 5.022], [6.94, 7.668, 3.017], [4.405, 4.734, 5.034], [8.872, 5.603, 8.783], [6.235, 7.376, 8.575], [1.667, 3.407, 6.023], [8.861, 7.263, 7.102], [7.922, 6.365, 4.887], [3.364, 4.148, 7.93], [7.31, 1.257, 4.23], [8.987, 1.265, 8.628], [6.318, 0.854, 7.87], [3.826, 0.876, 8.0], [9.728, 9.282, 7.277], [5.856, 0.351, 2.674], [3.4, 8.463, 4.481], [1.54, 0.139, 1.658], [3.4, 3.929, 3.013], [9.409, 0.86, 3.123], [4.799, 9.56, 6.19], [3.338, 9.327, 0.214], [8.085, 2.882, 2.765], [2.268, 5.848, 6.842], [0.557, 4.725, 4.236], [7.668, 2.312, 9.291], [1.417, 0.71, 9.085], [7.009, 8.716, 6.926], [2.383, 5.915, 9.479]], "N": [[3.772, 0.693, 6.598], [5.158, 1.335, 8.697], [0.287, 0.586, 8.122], [0.354, 4.24, 5.527], [8.719, 6.27, 6.084], [9.076, 1.969, 2.264], [0.832, 0.186, 2.881], [4.374, 2.835, 2.949], [6.133, 0.03, 6.746], [2.092, 6.413, 1.114], [9.037, 2.335, 9.637], [7.55, 1.129, 8.503], [0.827, 5.265, 3.084], [6.936, 3.585, 6.52], [7.477, 5.095, 4.325], [6.488, 7.411, 0.131], [4.675, 3.583, 7.779], [4.934, 5.766, 5.836], [8.083, 5.483, 0.169], [6.185, 7.478, 7.259], [8.411, 0.313, 4.036], [3.359, 4.906, 4.07], [6.206, 8.74, 2.32], [5.589, 1.183, 1.49], [0.333, 8.429, 4.66], [8.412, 8.678, 7.002], [4.78, 9.059, 0.173], [2.918, 7.424, 3.412], [4.549, 8.331, 5.427], [2.184, 6.576, 8.197], [2.441, 4.408, 6.841], [8.858, 4.54, 7.797], [7.678, 7.674, 4.28], [6.859, 3.492, 9.155], [7.111, 6.421, 2.266], [9.459, 6.872, 8.416], [2.83, 0.408, 8.956], [7.7, 2.685, 4.182], [2.531, 8.924, 1.327], [2.932, 4.615, 9.262], [7.464, 3.961, 2.005], [0.966, 8.324, 7.006], [2.609, 4.096, 1.828], [1.056, 1.046, 0.651], [4.572, 3.195, 0.514], [4.948, 3.341, 5.202], [2.569, 9.614, 4.646], [2.013, 6.585, 5.575], [1.85, 2.095, 5.664], [5.879, 1.078, 3.969]]}}, "run_times": ["melt and quenches on learned NEPs in LAMMPS, and an anneal on PET-MAD-S 1.6, 6 runs (100 atoms): 4,139 to 4,462 s each on 4 vCPUs (AMD EPYC).", "r²SCAN+rVV10 relaxation in VASP, 5 runs (100 atoms): 176 to 1,944 s each on 16 vCPUs (AMD EPYC, Intel Xeon).", "r²SCAN response to a field in VASP, 3 runs (100 atoms): 347 to 831 s each on 16 vCPUs (AMD EPYC).", "r²SCAN+rVV10 force constants in VASP, 3 runs (100 atoms): 440 to 761 s each on 16 vCPUs (AMD EPYC).", "r²SCAN+rVV10 elastic constants in VASP, 5 runs (100 atoms): 316 to 2,751 s each on 16 vCPUs (AMD EPYC, Intel Xeon).", "HSE06 levels in VASP, 3 runs (100 atoms): 48 to 72 s each on 16 vCPUs (AMD EPYC, Intel Xeon).", "r²SCAN optical spectrum in VASP, 3 runs (100 atoms): 239 to 310 s each on 16 vCPUs (AMD EPYC, Intel Xeon).", "r²SCAN response to a field in VASP (again, by damped steps, as the Born charges had missed their sum rule) (100 atoms): 1,350 s on 16 vCPUs (AMD EPYC)."]}